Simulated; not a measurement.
{"formula": "NaAg2SnCl8", "space_group": "P2/m", "property": "a calculation that gave no result", "of": {"calculation": "a fit to the energies of spin orders", "settings": {"transition": "Néel"}}, "method": {"name": "a fit to the energies of spin orders, for the crystal as relaxed in r²SCAN+rVV10", "program": "The DFT code for the ground state"}, "notes": ["The remaining notes are on the crystal's structure and ground state.", "r²SCAN+rVV10 can choose the wrong magnetic order, or give one to a crystal that really has none."], "caution": "The crystal's structure or ground state is in some doubt; see the notes after the results.", "structure": {"cell": {"a": 6.031, "b": 7.757, "c": 6.354, "beta": 95.45}, "sites": [["Na", "1a", 0, 0, 0], ["Ag", "2l", 0.5, 0.2403, 0.5], ["Sn", "1b", 0, 0.5, 0], ["Cl", "2m", 0.2478, 0, 0.3687], ["Cl", "2n", 0.2619, 0.5, 0.3413], ["Cl", "4o", 0.225, 0.2786, 0.8553]], "relaxed_in": "r²SCAN+rVV10", "starting_structure": "a calculated one from the Alexandria database"}, "ground_state": {"method": "r²SCAN+rVV10", "program": "dft", "energy_above_hull_meV_per_atom": 41, "magnetic_order": "antiferromagnetic", "kind_of_order_is_decided_in_this_method": false}, "notes_on_the_results": {"notes": ["The calculation in r²SCAN+rVV10 gave no ordering temperature. The couplings were to be fitted to the energies of collinear orders. 14 runs were made, in cells of up to 24 atoms, of which 8 are left out, for moments that changed their sizes or directions. The k-meshes have 36 to 60 points. That leaves too few to fix the couplings, so there are no values. Spins that turn over or change size with their order don't follow a Heisenberg model.", "The remaining notes are on the crystal's structure and ground state.", "The crystal's strongest bonds, judged by their lengths, formed layers before its relaxation, and now form a three-dimensional network.", "The magnetic order is undecided, since the lowest states are too close to rank with confidence.", "In r²SCAN+rVV10, a gap as narrow as this crystal's is often half the real one, or less."]}, "run_times": {"this_calculation": ["r²SCAN+rVV10 single point, 16 runs (spin-polarised): from 6 s (12 atoms, 60 k-points) to 20 s (24 atoms, 36 k-points) on 16 vCPUs, summing to 2.8 min."]}}